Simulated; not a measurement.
{"film": "amorphous In–Ga–Zn oxide (In:Ga:Zn = 1:4:1)", "defect": "an oxygen vacancy", "method": "Plane-wave PAW DFT in VASP 6.6.1, with the potentials In_d, Ga_d_GW, Zn, O and H, at 450 eV, in a periodic amorphous cell of about 72 metal atoms, made self-consistent at the one k-point (¼, ¼, ¼). Each run begins with a rough one in PBEsol, which in a charged cell gives a BRMIX warning, as it starts from neutral atoms. Every run is a single point at a structure that r²SCAN relaxed in our DFT code, in a cell that a learned potential had quenched. A defect's structure is a minimum from a search about one site. It needn't be the lowest there, nor its charge the stable one. The cell has one defect for about 100 O, and a uniform background cancels any charge. Its O are matched to the perfect film's by the least movement, which also names any vacant site, and a distance from the defect is from the nearest of that site and its H. The O K edge is the absorption of X-rays by one O's 1s electron, in the dipole approximation, as the mean of three polarisations. The cell is made self-consistent, without spin, with a whole 1s electron or half of one taken from that O and from the cell, in the meta-GGA r²SCAN or LAK. With that density held, the empty levels are found at four special k-points. A line's energy is its level, plus the cost in total energy of the whole hole in the same functional, plus one constant for each method, which puts crystalline ZnO's highest peak at 537.6 eV, the median of seven published spectra, which span 1.1 eV. Lines are Gaussians, 1 eV wide at half height, and there are no vibrations or excitations of a second electron. Everything is for 528 to 548 eV. The edge is where the cross-section first reaches 0.25 Mb, the mean energy is weighted by it, and a peak is a maximum that stands out by 3% of the highest. An initial-state shift is the depth of r²SCAN's 1s level with no hole, less the mean in the perfect cell. For that, the levels of the half of the atoms that lie furthest from the defect are aligned with the perfect cell's. The O is the hydroxyl's, or at a vacancy the one within 4 Å whose level the vacancy changes most, up or down. It's compared with the O at the same site of the perfect film. A film's spectrum would be the mean over all its O. In, Ga and Zn count as bonded to O within 2.65, 2.35 and 2.5 Å, and to H within 2.45, 2.2 and 2.25, and H to O within 1.3.", "film's_making": "The film is modelled by 8 cubic, periodic and stoichiometric cells of 174 atoms, with no surface and no hydrogen of their own. A learned potential cooled each from a melt, at 10 K/ps from 1,900 to 700 K, at no pressure. r²SCAN relaxed the cells to zero pressure, though a cube keeps a shear stress of about 1 GPa, and aged them: it put a vacancy (neutral, and +2) or a proton at each O, or a hydride beside each metal atom, relaxed, undid that and relaxed again, and kept any form that was over 0.04 eV lower with no O–O or metal–metal bond. A wider search can still find lower ones. A sputtered or ALD film isn't made so, and its structure may differ.", "known_errors": "At three sites in r²SCAN with a whole hole, a 3×3×3 mesh in place of the four k-points changed the cross-section by 1% on average, and moved the edge and peaks by at most 0.1 eV, though a faint peak can come or go. No larger cell was tried, and no second code has repeated a spectrum.", "lab_check": "Six measured peaks of crystalline β-Ga₂O₃, In₂O₃ and Mg(OH)₂ were compared with our nearest ones. On the scale that we had fixed beforehand, from the highest peaks of ZnO and MgO, r²SCAN's with a whole hole were 1.0 eV off on average, or 30% of the peaks' spacing, which misses our bar of 15%. That matched different peaks of MgO, so after seeing the spectra we set the scale here on ZnO alone. On it the miss is 0.5 eV (15%) with a whole hole in either functional, which is no fresh test. Half a hole does as well on the oxides, but gives no separate first peak in the hydroxide. The heights weren't checked, and we found no measured spectrum of a film like these or of a defect.", "series": "O K edges: oxygen vacancies in amorphous In–Ga–Zn oxide (In:Ga:Zn = 1:4:1)", "cell": {"name": "cell 6, site 131", "atoms_with_no_defect": "In12 Ga48 Zn12 O102", "side_Å": 13.08, "film's_density_g/cm³": 5.53}, "charge": "0", "metals_about_the_vacant_site_in_the_perfect_film": "Ga3", "atoms_within_4_Å_of_the_defect_or_described_below,_by_their_numbers_in_this_cell,_xyz_in_Å": "the vacant site: 0.00 0.00 0.00; O 92: 1.39 -1.05 0.49; O 143: -1.09 0.60 -1.67; Ga 52: 2.07 0.21 -0.74; Ga 44: -2.09 -0.57 -0.62; Ga 53: 0.54 -0.70 2.09; O 119: -1.10 -2.26 -0.23; O 84: 0.21 1.15 2.33; Zn 65: -0.01 2.22 -1.63; O 154: -2.70 0.71 0.70; O 80: 2.46 1.53 0.53; O 132: 1.63 1.24 -2.19; Ga 51: 1.16 2.46 1.40; O 124: -0.08 3.06 0.14; O 102: -1.08 -1.39 2.54; In 6: -1.81 1.69 2.25; Ga 41: 0.37 -3.46 -0.28; Zn 67: -1.19 0.00 -3.45; O 167: -0.89 -2.03 -3.08; O 113: 3.49 -0.88 -1.27; O 97: 1.73 -0.96 3.48", "about_this_form": ["The perfect film here is a lower form of the cell, to which the search for this defect led.", "The film doesn't go back once this defect is undone, so its changes include a lasting rearrangement."], "O": "atom 119", "is": "the most changed O within 4 Å", "neighbours_(and_how_many_O_each_metal_has)": "Ga at 1.90 Å (4 O), Zn at 1.99 Å (5 O), Ga at 2.00 Å (3 O)", "from_the_defect_Å": 2.53, "in_the_perfect_film": "Ga at 1.84 Å (4 O), Ga at 1.84 Å (4 O), Zn at 1.96 Å (5 O)", "moved_from_there_Å": 2.08, "initial-state_shift_in_r²SCAN_eV": -0.21, "of_which_the_change_from_the_perfect_film_eV": -0.4, "absorption_in_the_perfect_film": {"cross-section_in_Mb_at_every_0.5_eV_from_528_eV": {"r²SCAN, whole hole": "0.00 0.00 0.00 0.00 0.00 0.00 0.00 0.01 0.05 0.15 0.33 0.52 0.73 1.05 1.31 1.32 1.11 0.95 0.95 0.93 0.88 0.82 0.69 0.55 0.47 0.42 0.41 0.40 0.40 0.39 0.35 0.34 0.34 0.34 0.37 0.41 0.43 0.40 0.37 0.35 0.32", "r²SCAN, half a hole": "0.00 0.00 0.00 0.00 0.00 0.00 0.01 0.03 0.08 0.16 0.25 0.35 0.48 0.68 1.00 1.28 1.23 1.16 1.19 1.20 1.14 1.12 0.99 0.82 0.69 0.62 0.57 0.53 0.51 0.46 0.43 0.43 0.41 0.43 0.49 0.51 0.49 0.44 0.42 0.38 0.36", "LAK, whole hole": "0.00 0.00 0.00 0.00 0.00 0.00 0.00 0.01 0.06 0.17 0.36 0.55 0.75 1.06 1.30 1.28 1.06 0.94 0.94 0.90 0.82 0.76 0.65 0.52 0.43 0.41 0.40 0.38 0.38 0.37 0.34 0.33 0.33 0.34 0.36 0.40 0.43 0.39 0.35 0.33 0.30"}, "peaks_in_eV_(and_Mb)": {"r²SCAN, whole hole": "535.2 (1.35), 545.9 (0.43)", "r²SCAN, half a hole": "535.6 (1.29), 537.3 (1.21), 545.5 (0.51)", "LAK, whole hole": "535.2 (1.33), 545.9 (0.43)"}, "edge_eV": {"r²SCAN, whole hole": 532.81, "r²SCAN, half a hole": 533.0, "LAK, whole hole": 532.73}, "mean_energy_eV": {"r²SCAN, whole hole": 538.77, "r²SCAN, half a hole": 539.25, "LAK, whole hole": 538.71}}, "absorption_with_the_defect": {"cross-section_in_Mb_at_every_0.5_eV_from_528_eV": {"r²SCAN, whole hole": "0.00 0.00 0.00 0.00 0.00 0.02 0.08 0.20 0.38 0.73 1.25 1.39 1.00 0.66 0.63 0.66 0.60 0.54 0.52 0.52 0.56 0.63 0.66 0.63 0.59 0.54 0.50 0.45 0.44 0.46 0.45 0.42 0.38 0.34 0.33 0.32 0.31 0.35 0.43 0.48 0.47", "r²SCAN, half a hole": "0.00 0.00 0.00 0.00 0.01 0.04 0.11 0.22 0.34 0.56 1.01 1.44 1.28 0.94 0.86 0.81 0.73 0.67 0.63 0.62 0.68 0.76 0.77 0.76 0.74 0.68 0.58 0.55 0.57 0.56 0.54 0.50 0.44 0.40 0.38 0.36 0.38 0.45 0.50 0.50 0.50", "LAK, whole hole": "0.00 0.00 0.00 0.00 0.00 0.03 0.10 0.22 0.41 0.81 1.30 1.31 0.89 0.61 0.61 0.64 0.59 0.53 0.49 0.48 0.54 0.61 0.64 0.61 0.55 0.51 0.48 0.44 0.43 0.45 0.44 0.41 0.37 0.33 0.32 0.30 0.31 0.36 0.43 0.46 0.45"}, "peaks_in_eV_(and_Mb)": {"r²SCAN, whole hole": "533.3 (1.42), 535.4 (0.66), 539.0 (0.66)", "r²SCAN, half a hole": "533.6 (1.46), 538.8 (0.77)", "LAK, whole hole": "533.2 (1.39), 535.4 (0.64), 539.0 (0.64)"}, "edge_eV": {"r²SCAN, whole hole": 531.67, "r²SCAN, half a hole": 531.63, "LAK, whole hole": 531.59}, "mean_energy_eV": {"r²SCAN, whole hole": 538.42, "r²SCAN, half a hole": 538.6, "LAK, whole hole": 538.38}}, "change_from_the_perfect_film_eV": {"edge": {"r²SCAN, whole hole": -1.13, "r²SCAN, half a hole": -1.37, "LAK, whole hole": -1.14}, "mean energy": {"r²SCAN, whole hole": -0.35, "r²SCAN, half a hole": -0.65, "LAK, whole hole": -0.32}}, "run_times": ["r²SCAN ground state, with core levels and field gradients, in VASP, 2 runs (173 to 174 atoms): 582 to 970 s each on 16 vCPUs (AMD EPYC, Intel Xeon).", "r²SCAN single point with a core hole, and its absorption at that density, in VASP, 2 runs (173 to 174 atoms): 2,174 to 3,455 s each on 16 vCPUs (AMD EPYC, Intel Xeon).", "r²SCAN single point with half a core hole, and its absorption at that density, in VASP, 2 runs (173 to 174 atoms): 2,482 to 2,719 s each on 16 vCPUs (AMD EPYC).", "LAK single point with a core hole, and its absorption at that density, in VASP, 2 runs (173 to 174 atoms): 1,878 to 3,620 s each on 16 vCPUs (AMD EPYC).", "LAK ground state, with core levels and field gradients, in VASP, 2 runs (173 to 174 atoms): 926 to 1,051 s each on 16 vCPUs (AMD EPYC, Intel Xeon)."]}